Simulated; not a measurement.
{"formula": "PtGeO4", "space_group": "C2/m", "property": "band gap under pressure", "method": {"name": "r²SCAN+rVV10, from cells of slightly less and more volume with the shape and atoms relaxed, at 0 K", "program": "dft", "known_error": "In our tests of r²SCAN on nine mostly stiff crystals without moments, the gap's dE/d ln V was on average 1.0 eV from the measured one and its dE/dP 7 meV per GPa, though a soft crystal's error per GPa can be many times that."}, "notes": ["Its molecules, chains or layers are only weakly bound to one another, so the modulus, and any slope per GPa, is rough.", "The slopes leave out spin–orbit coupling, which can change them.", "The remaining notes are on the crystal's structure and ground state.", "In our tests on compounds of Rh, Ir, Pd, Pt or Au with oxygen or a halogen, the gap in r²SCAN+rVV10 was typically 30 to 50% narrower than HSE06's, which may itself be too wide."], "caution": "Some of these results are doubtful; see the notes after them.", "structure": {"cell": {"a": 10.161, "b": 2.978, "c": 5.186, "beta": 121.25}, "sites": [["Pt", "2a", 0, 0, 0], ["Ge", "2d", 0, 0.5, 0.5], ["O", "4i", 0.1098, 0, 0.4546], ["O", "4i", 0.3899, 0, 0.0705]], "relaxed_in": "r²SCAN+rVV10", "starting_structure": "a calculated one from the Alexandria database"}, "values": {"gap_slope_with_pressure_meV_per_GPa": -6.6, "gap_slope_with_log_volume_eV": 0.29, "least_direct_gap_slope_with_log_volume_eV": 0.08, "hydrostatic_bulk_modulus_GPa": 44.6}, "ground_state": {"method": "r²SCAN+rVV10", "program": "dft", "energy_above_hull_meV_per_atom": 119, "band_gap_eV": 2.21, "band_gap_with_spin_orbit_eV": 2.26, "magnetic_order": "none"}, "notes_on_the_results": {"notes": ["With 2% less and more volume (steps of 0.02 in ln V), and the shape and atoms relaxed, the pressure changes by +1.01 and −0.78 GPa, which is a bulk modulus of 44.6 GPa. Each 1% of volume changes a by 0.68%, b by 0.05% and c by 0.04%, and the angles too.", "The r²SCAN+rVV10 gap changes by −5 meV when squeezed and by +7 meV when stretched, so dE/d ln V is 0.29 eV and dE/dP is −6.6 meV per GPa.", "The least direct gap changes by 0 meV when squeezed and by +3 meV when stretched, so its dE/d ln V is 0.08 eV and its dE/dP is −1.8 meV per GPa. The two sides differ, so that slope is rough.", "A slope of under 1 eV in the volume is within the method's error, so even its sign is unsure."]}, "run_times": {"this_property": ["r²SCAN+rVV10 relaxation in a fixed cell, 9 runs (6 atoms, 560 k-points): from 6 s (2 steps) to 11 s (4 steps) on 16 vCPUs (AMD EPYC), summing to 76 s.", "r²SCAN+rVV10 single point with band energies, 3 runs (6 atoms, 135 k-points, bands at 108 k-points): 8 s each on 4 vCPUs (AMD EPYC), summing to 24 s.", "Together these used 22 vCPU-minutes."]}}